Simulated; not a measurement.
{"formula": "Cr7C3", "space_group": "Pnma", "property": "relaxed structure and ground state", "method": {"name": "optB86b-vdW", "program": "VASP 6.6.1", "in_general": "The crystal is relaxed with density functional theory in VASP, a plane-wave PAW code, using optB86b-vdW, a nonlocal van der Waals functional, with spin. DFT starts from a learned potential's guess (PET-MAD or PET-OMat) where that lies near the starting structure, and from the starting structure too where the guess goes far. A few collinear magnetic orders are tried wherever a moment survives, and the relaxation keeps the starting symmetry unless such an order lowers it. All this is at 0 K, for perfectly ordered crystals, without zero-point energy, spin–orbit coupling or a Hubbard U. VASP gives the energies, forces and stresses, and our own optimiser moves the atoms and the cell, with the stress corrected for the finite cutoff."}, "values": {"volume_Å3_per_atom": 9.24, "density_g_per_cm3": 7.19, "formation_energy_eV_per_atom": -0.161, "band_gap_eV": 0.0, "magnetic_order": "none"}, "structure": {"cell": {"a": 4.475, "b": 6.881, "c": 12.006}, "sites": [["Cr", "4c", 0.056, 0.25, 0.1266], ["Cr", "4c", 0.2328, 0.25, 0.7057], ["Cr", "4c", 0.2517, 0.25, 0.9174], ["Cr", "8d", 0.0616, 0.0658, 0.3124], ["Cr", "8d", 0.249, 0.0667, 0.5233], ["C", "4c", 0.4651, 0.25, 0.0619], ["C", "8d", 0.0281, 0.0347, 0.8421]], "relaxed_in": "optB86b-vdW", "starting_structure": "a measured one from the Crystallography Open Database", "before_relaxation": {"space_group": "Pnma", "cell": {"a": 4.526, "b": 7.01, "c": 12.142}, "sites": [["Cr", "4c", 0.057, 0.25, 0.126], ["Cr", "4c", 0.25, 0.25, 0.706], ["Cr", "4c", 0.261, 0.25, 0.916], ["Cr", "8d", 0.056, 0.064, 0.311], ["Cr", "8d", 0.25, 0.065, 0.521], ["C", "4c", 0.459, 0.25, 0.062], ["C", "8d", 0.028, 0.029, 0.842]]}}, "measured": ["Measured at an unlisted temperature: a = 4.526 Å, b = 7.010 Å and c = 12.142 Å (Annales de Chimie (Paris) 5, 461, 1970; COD 1009019). The relaxed volume is 4.0% smaller. In the measured cell, the relaxed fractional coordinates put every atom within 0.08 Å of its measured place."], "notes_on_the_results": {"notes": ["Relaxed Cr₇C₃: space group Pnma, 40 atoms in the primitive cell, 9.24 Å³ per atom, 7.19 g/cm³", "Neighbours: Cr1 and Cr4 have 3 C at 1.99 to 2.03 Å and 11 Cr at 2.54 to 2.70 Å. Cr2 has 4 C (2 at 2.07 and 2 at 2.39 Å, the nearest two 92° apart) and 11 Cr at 2.48 to 2.75 Å. Cr3 has 3 C (1 at 1.98 and 2 at 2.00 Å) and 12 Cr at 2.52 to 2.75 Å. Cr5 has 4 C (2 at 2.05 to 2.06 and 2 at 2.42 to 2.49 Å, the nearest two 146° apart) and 11 Cr at 2.47 to 2.68 Å. C1 and C2 have 8 Cr (6 at 1.98 to 2.07 and 2 at 2.39 to 2.49 Å).", "Formation energy: −0.161 eV per atom, from antiferromagnetic bcc Cr (space group Im-3m) and graphite (space group P6_3/mmc).", "Magnetism: no moments. No lower state came from starting with parallel or opposed spins.", "Band gap (optB86b-vdW): none, so it is a metal. The density of states at the Fermi level, averaged over about 0.1 eV, is 0.83 per eV per atom."]}, "run_times": {"this_calculation": ["The learned potential PET-OMat, first guess at the structure, which DFT may not use (40 atoms): 16 s on 4 vCPUs (AMD EPYC).", "VASP, optB86b-vdW single point, 17 runs: from 5.5 min (40 atoms, 12 k-points, spin-polarised, light settings) to 67 min (40 atoms, 60 k-points, spin-polarised, light settings) on 32 vCPUs, summing to 6.5 h.", "The learned potential PET-OMat, finite-difference Hessian to precondition DFT's relaxation (40 atoms): 10 s on 4 vCPUs (Intel Xeon).", "VASP, optB86b-vdW relaxation (40 atoms, 60 k-points, 5 steps): 36 min on 32 vCPUs (Intel Xeon).", "VASP, optB86b-vdW single point with band energies (40 atoms, 120 k-points, bands at 90 k-points): 57 min on 32 vCPUs (AMD EPYC).", "Together these used 257 vCPU-hours."]}}